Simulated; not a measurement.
{"formula": "BiHgF5", "space_group": "C2/c", "property": "effective masses", "method": {"name": "r²SCAN without spin–orbit coupling or phonons, as the bare bands' conductivity masses, averaged over each edge's carriers at 300 K", "program": "The DFT code and BoltzTraP2 26.3.1", "known_error": "Without spin–orbit coupling, masses in compounds of Tl, Pb, Bi, Po or At can be far off, and in our tests on two lead chalcogenides were about four times the measured ones or more."}, "notes": ["A carrier's mass is the harmonic mean over directions.", "The distance to the next band is the least at one k-point, among the states within 0.1 eV of the edge.", "Spin–orbit coupling on its heavy atoms can change the masses markedly.", "Coordinates of k are in the reciprocal axes of the conventional cell.", "The remaining notes are on the crystal's structure and ground state.", "Without spin–orbit coupling, the gap in r²SCAN of a compound of Pb, Bi or Po can be far wider than the real one, as it is in PbTe and Bi₂Te₃.", "With spin–orbit coupling a gap in r²SCAN is usually too narrow, so it needn't be nearer the real one than the gap without."], "caution": "The crystal's structure or ground state is in some doubt; see the notes after the results.", "structure": {"cell": {"a": 7.303, "b": 6.898, "c": 8.235, "beta": 95.33}, "sites": [["Bi", "4e", 0, 0.4612, 0.25], ["Hg", "4a", 0, 0, 0], ["F", "4e", 0, 0.1416, 0.25], ["F", "8f", 0.091, 0.3435, 1.0109], ["F", "8f", 0.2161, 0.1489, 0.6648]], "relaxed_in": "r²SCAN", "starting_structure": "a calculated one from the Alexandria database"}, "values": {"electron_mass_mₑ": 1.6, "electron_masses_by_direction_mₑ": {"at 8° from the normal to the ab plane": 1.0, "along b": 2.2, "at 8° from a": 2.2}, "electron_density_of_states_mass_mₑ": 3.4, "effective_density_of_conduction_states_at_300_K_per_cm3": 1.6e+20, "conduction_bottom_at": "zone-boundary point k = (0.5, 0.5, 0)", "distance_to_the_next_conduction_band_eV": 0.81, "hole_mass_mₑ": 2.6, "hole_masses_by_direction_mₑ": {"at 14° from the normal to the ab plane": 1.4, "at 14° from a": 2.6, "along b": 14}, "hole_density_of_states_mass_mₑ": 6.7, "effective_density_of_valence_states_at_300_K_per_cm3": 4.4e+20, "valence_top_at": "near k = (0.65, 0.08, 0.06)", "distance_to_the_next_valence_band_eV": 0.12}, "ground_state": {"method": "r²SCAN", "program": "dft", "energy_above_hull_meV_per_atom": 75, "magnetic_order": "none"}, "notes_on_the_results": {"notes": ["The remaining notes are on the crystal's structure and ground state.", "The crystal's relaxation moved far from the starting structure."]}, "run_times": {"this_property": ["r²SCAN single point with band energies, 5 runs (14 atoms, 48 k-points): from 8 s (bands at 78 k-points) to 28 s (bands at 320 k-points) on 16 vCPUs (Intel Xeon), summing to 1.7 min.", "r²SCAN single point with band energies (14 atoms, 48 k-points, bands at 1 k-point): 9 s on 4 vCPUs (Intel Xeon).", "BoltzTraP2, band interpolation and Boltzmann transport (14 atoms, 5 bands, 600 irreducible k-points): 6 s on 4 vCPUs (AMD EPYC).", "Together these used 29 vCPU-minutes."]}}